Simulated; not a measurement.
{"formula": "SnPO4", "space_group": "P2_1/c", "property": "Mössbauer parameters", "of": {"nucleus": "119Sn"}, "method": {"name": "r²SCAN", "program": "dft", "known_error": "In our tests its isomer shifts missed 27 measured ones by 0.12 mm/s on average, and its splittings were typically a quarter off, and too large for tin(II)."}, "notes": ["The parameters are for atoms at rest. Velocities are for the γ ray of 23.87 keV. The splitting has the sign of eQVzz, for the excited level's tabulated quadrupole moment Q of −132 mb (Stone, IAEA, INDC(NDS)-0833, 2021). A site's number counts its element's sites in the structure's order.", "The isomer shift is against CaSnO₃ or SnO₂, from the density at the nucleus by a straight line that is fitted to the measured shifts of 27 sites. How well it ranks similar crystals hasn't been tested.", "Spin–orbit coupling is left out, which can move the gradients at and beside Sn. In our tests it moved some heavy elements' by next to nothing, and Bi's in Bi₂Se₃ by over half.", "The remaining notes are on the crystal's structure and ground state.", "The gap in r²SCAN is typically 20 to 30% too narrow, by our tests."], "caution": "The crystal's structure or ground state is in some doubt; see the notes after the results.", "structure": {"cell": {"a": 4.882, "b": 15.014, "c": 9.921, "beta": 117.6}, "sites": [["Sn", "4e", 0.0931, 0.099, 0.4213], ["Sn", "4e", 0.1766, 0.1415, 0.9481], ["P", "4e", 0.1795, 0.7395, 0.8922], ["P", "4e", 0.4607, 0.524, 0.7048], ["O", "4e", 0.0254, 0.6786, 0.4212], ["O", "4e", 0.068, 0.7327, 0.719], ["O", "4e", 0.1168, 0.6539, 0.955], ["O", "4e", 0.1252, 0.5423, 0.6727], ["O", "4e", 0.3258, 0.0055, 0.624], ["O", "4e", 0.4226, 0.1071, 0.84], ["O", "4e", 0.4663, 0.2517, 0.5355], ["O", "4e", 0.4719, 0.0613, 0.1219]], "relaxed_in": "r²SCAN", "starting_structure": "a guess, made by putting other elements into another crystal's structure, and relaxing or resizing it with learned potentials"}, "values": {"sites": {"Sn1": {"isomer_shift_mm_per_s": 3.9, "quadrupole_splitting_mm_per_s": 1.92, "Vzz_1e21_V_per_m2": -22.5, "asymmetry": 0.42, "Vzz_axis": "at 19° to its shortest bond (to O)"}, "Sn2": {"isomer_shift_mm_per_s": -0.22, "quadrupole_splitting_mm_per_s": 0.2, "Vzz_1e21_V_per_m2": -2.31, "asymmetry": 0.51, "Vzz_axis": "at 32° to its shortest bond (to O)"}}, "mean_isomer_shift_mm_per_s": 1.84}, "ground_state": {"method": "r²SCAN", "program": "dft", "energy_above_hull_meV_per_atom": 0, "magnetic_order": "none"}, "notes_on_the_results": {"notes": ["By Löwdin's projections, Sn1's valence shell holds 1.84 s and 1.10 p electrons, of which the p orbital along the axis of Vzz holds 0.49 electrons, and the two across it 0.30 each on average; Sn2's valence shell holds 0.76 s and 1.38 p electrons, of which the p orbital along the axis of Vzz holds 0.46 electrons, and the two across it 0.46 each on average. These counts move charge from anions to cations, so they compare only between sites with like neighbours, and to about 0.03 electron. In our tests an imbalance of under 0.2 electron followed the gradient poorly. In a few test crystals an s electron was worth about +3.6 mm/s of shift, and a p electron −0.4.", "The remaining notes are on the crystal's structure and ground state.", "Learned potentials relaxed some other structures of this formula and put them higher, and DFT didn't calculate them, so one may still be lower."]}, "run_times": {"this_property": ["r²SCAN single point with electric field gradients (48 atoms, 64 k-points): 25 s on 16 vCPUs (AMD EPYC).", "r²SCAN single point (48 atoms, 64 k-points): 44 s on 16 vCPUs (AMD EPYC).", "Together these used 18 vCPU-minutes."]}}